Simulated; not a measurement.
{"formula": "C14H14CuIN2O2", "space_group": "Pc", "property": "relaxed structure and formation energy", "method": {"name": "r²SCAN+rVV10", "program": "dft", "known_error": "On molecular and organic crystals with hydrogen in our tests, none with a Hubbard U, it put 14 formation energies 0.1 eV per atom below their measured enthalpies, and made volumes 5% too small, on average. Its competing phases and elements may have used any of our builds. Put on one zero, their energies agreed within 0.13 meV per atom in nine of ten, but about one magnetic run in fifty ended in another state."}, "notes": ["The values with spin–orbit coupling rest on a further run, with no atom moved. All the others leave it out.", "The hull is built from a list of measured and predicted phases of these elements, in the same method. Most of those were relaxed by a learned potential and then loosely by DFT, which in a few left the potential's cell as it was.", "In our tests the cohesive energies of 22 transition metals missed by 0.4 eV per atom on average, and a compound carries its elements' errors in proportion.", "The formation energy leaves out zero-point energy, which matters with so much hydrogen.", "An organic compound can lie far above the hull and still keep, since its bonds change only over high barriers.", "The groups are judged by their atoms' distances, and leave out bonds to metals.", "A label such as N1 counts that element's sites, in the structure's order.", "The formation energy is relative to N₂ molecules, H₂ molecules, fcc Cu, graphite, O₂ molecules and solid I₂.", "Our list of phases has no other structure of this formula, so none was compared.", "r²SCAN binds monovalent Cu in halides too weakly against divalent Cu and the metal, by 0.3 to 0.5 eV for each Cu atom in our tests against measurement. So it makes the real CuCl, CuBr and CuI unstable, and halides with less Cu too stable.", "r²SCAN+rVV10 puts Cu's and Ag's filled d levels too high, so such a compound's gap is typically 0.6 to 1.1 eV too narrow, and can close."], "values": {"formation_energy_eV_per_atom": -0.139, "energy_above_hull_meV_per_atom": 211, "cohesive_energy_eV_per_atom": 4.89, "band_gap_eV": 0.92, "gap_is_direct": true, "least_direct_gap_eV": 0.92, "density_g_per_cm3": 2.01, "volume_Å3_per_atom": 10.51, "magnetic_order": "none", "formation_energy_with_spin_orbit_eV_per_atom": -0.138, "band_gap_with_spin_orbit_eV": 0.89, "least_direct_gap_with_spin_orbit_eV": 0.89, "covalent_groups_of_non_metals_per_formula_unit": {"C7H7NO": 2}, "dimensions_of_bonding": 1, "is_polar": true, "nearest_neighbours_Å": {"H–C": 1.08, "C–O": 1.22, "N–C": 1.34, "C–C": 1.38, "N–Cu": 2.0, "Cu–I": 2.61}, "neighbours": {"N1 and N2": "2 C at 1.34 to 1.35 Å (117° apart) and 1 Cu at 2.00 Å", "H1, H2, H3, H4, H5, H6, H7, H8, H9, H10, H11, H12, H13 and H14": "1 C at 1.08 to 1.10 Å", "Cu": "2 N at 2.00 Å (106° apart) and 2 I at 2.61 Å [CuN₂I₂ tetrahedron, angles 104 to 115°]", "C1, C2, C4 and C13": "1 H at 1.08 Å, 1 N at 1.34 to 1.35 Å and 1 C at 1.38 Å (N–C–C 123°)", "C3, C6, C11 and C14": "1 H at 1.08 Å and 2 C at 1.38 to 1.40 Å (C–C–C 119°)", "C5 and C12": "3 C at 1.39 to 1.49 Å", "C7 and C10": "3 H at 1.09 to 1.10 Å and 1 C at 1.50 Å", "C8 and C9": "1 O at 1.22 Å and 2 C at 1.49 to 1.50 Å", "O1 and O2": "1 C at 1.22 Å", "I": "2 Cu at 2.61 Å (104° apart)"}, "shortest_distances_of_other_pairs_Å": {"Cu–C": 2.89}, "lowest_mixture_of_other_formulas": [{"formula": "C", "share_of_atoms": 0.39}, {"formula": "NH3·H2O", "space_group": "Pbca", "share_of_atoms": 0.206, "formation_energy_eV_per_atom": -0.675}, {"formula": "NH4I", "space_group": "P4/nmm", "share_of_atoms": 0.176, "formation_energy_eV_per_atom": -0.499, "structure_is_from": "the Materials Project"}, {"formula": "CH4", "space_group": "I-43m", "share_of_atoms": 0.11, "formation_energy_eV_per_atom": -0.258, "structure_is_from": "the Materials Project"}, {"formula": "H2O", "space_group": "R-3", "share_of_atoms": 0.088, "formation_energy_eV_per_atom": -1.067, "structure_is_from": "the Materials Project"}, {"formula": "Cu", "share_of_atoms": 0.029}], "energy_above_that_mixture_meV_per_atom": 211}, "structure": {"cell": {"a": 12.209, "b": 4.103, "c": 14.932, "beta": 107.27}, "sites": [["N", "2a", -0.0001, 0.0294, -0.0014], ["N", "2a", 0.2717, 0.024, 0.5642], ["H", "2a", 0.0788, 0.2641, 0.6122], ["H", "2a", 0.1921, 0.2718, 0.1384], ["H", "2a", 0.328, 0.1622, 0.292], ["H", "2a", 0.3665, 0.321, 0.504], ["H", "2a", 0.4076, 0.1652, 0.914], ["H", "2a", 0.5148, 0.1323, 0.423], ["H", "2a", 0.5205, 0.4302, 0.6534], ["H", "2a", 0.5543, 0.2542, 0.9763], ["H", "2a", 0.7133, 0.264, 0.2712], ["H", "2a", 0.7554, 0.1187, 0.7366], ["H", "2a", 0.7545, 0.451, 0.9676], ["H", "2a", 0.8612, 0.1791, 0.2832], ["H", "2a", 0.9059, 0.3257, 0.8917], ["H", "2a", 0.9438, 0.1449, 0.7], ["Cu", "2a", 0.1355, 0.0007, 0.4505], ["C", "2a", 0.0068, 0.103, 0.5824], ["C", "2a", 0.2648, 0.1128, 0.1441], ["C", "2a", 0.3428, 0.0522, 0.2307], ["C", "2a", 0.3639, 0.2126, 0.5695], ["C", "2a", 0.4359, 0.1507, 0.7361], ["C", "2a", 0.4479, 0.2772, 0.6527], ["C", "2a", 0.4972, 0.1296, 0.9161], ["C", "2a", 0.5173, 0.2518, 0.8276], ["C", "2a", 0.7555, 0.2725, 0.1428], ["C", "2a", 0.7723, 0.1436, 0.2399], ["C", "2a", 0.8259, 0.294, 0.002], ["C", "2a", 0.8373, 0.1695, 0.0914], ["C", "2a", 0.9087, 0.2215, 0.9591], ["C", "2a", 0.9294, 0.0366, 0.6313], ["O", "2a", 0.5955, 0.4394, 0.8292], ["O", "2a", 0.6788, 0.4652, 0.1063], ["I", "2a", 0.1358, 0.4997, 0.8426]], "relaxed_in": "r²SCAN+rVV10", "before_relaxation": {"source": "a measured one from the Crystallography Open Database", "space_group": "Pc", "cell": {"a": 12.374, "b": 4.251, "c": 15.081, "beta": 106.67}, "sites": [["N", "2a", 0, 0.0286, 0], ["N", "2a", 0.2729, 0.0297, 0.5652], ["H", "2a", 0.0645, 0.2428, 0.6091], ["H", "2a", 0.2067, 0.2479, 0.1391], ["H", "2a", 0.3315, 0.1484, 0.2822], ["H", "2a", 0.3687, 0.3113, 0.5155], ["H", "2a", 0.4251, 0.1834, 0.9178], ["H", "2a", 0.4972, 0.1242, 0.4116], ["H", "2a", 0.5097, 0.3953, 0.6535], ["H", "2a", 0.5583, 0.1793, 0.9664], ["H", "2a", 0.7117, 0.239, 0.2632], ["H", "2a", 0.7674, 0.0769, 0.7387], ["H", "2a", 0.7679, 0.4221, 0.9745], ["H", "2a", 0.8451, 0.2208, 0.2792], ["H", "2a", 0.9055, 0.3022, 0.9025], ["H", "2a", 0.9373, 0.1202, 0.6906], ["Cu", "2a", 0.1363, 0.0085, 0.4458], ["C", "2a", 0.0053, 0.0987, 0.5827], ["C", "2a", 0.267, 0.1054, 0.1428], ["C", "2a", 0.3421, 0.0534, 0.2283], ["C", "2a", 0.3622, 0.2143, 0.5705], ["C", "2a", 0.4342, 0.1417, 0.734], ["C", "2a", 0.4458, 0.2706, 0.6529], ["C", "2a", 0.4978, 0.1063, 0.913], ["C", "2a", 0.5177, 0.2299, 0.8253], ["C", "2a", 0.7561, 0.2714, 0.1431], ["C", "2a", 0.7714, 0.1534, 0.2394], ["C", "2a", 0.8297, 0.2911, 0.0047], ["C", "2a", 0.8395, 0.1709, 0.0925], ["C", "2a", 0.9121, 0.2159, 0.9619], ["C", "2a", 0.9288, 0.0303, 0.6313], ["O", "2a", 0.5955, 0.403, 0.8267], ["O", "2a", 0.6805, 0.4514, 0.1061], ["I", "2a", 0.1372, 0.4931, 0.8437]]}}, "measured": ["Measured at 193 K: a = 12.374 Å, b = 4.251 Å, c = 15.081 Å and β = 106.67° (Chemistry of Materials, 2002; COD 4000213). The relaxed volume is 6.0% smaller. In the measured cell, the relaxed fractional coordinates put every atom but H within 0.16 Å of its measured place, and every H within 0.36 Å. A measured place of H is often rough, above all where it was found with X-rays, which hardly see H and put it too near the atom that it is bonded to."], "notes_on_the_results": {"notes": ["DFT reaches this structure both by itself and after a learned potential has taken the relaxation's first steps. No distortion of lower symmetry was looked for, except any that an order of spins or orbitals brings, so the crystal may be unstable against one.", "Its volume ends 6% smaller than in the measured structure from which it began. The calculation leaves out thermal and zero-point expansion.", "Through its 2 N and 2 I, Cu shares corners with 2 Cu (Cu–I–Cu 104°). That count leaves out C and O.", "The strongest bonds, judged by their lengths, form chains, and the shortest contact between those is H–O at 2.24 Å. Between atoms other than H it is C–O at 3.26 Å.", "No lower state came from starting with parallel or opposed spins.", "The band gap is direct, at Γ. The valence bands are as high at the zone-boundary point k = (0.5, 0, 0), to within 0.01 eV. Here k is in the reciprocal axes of the conventional cell."]}, "run_times": {"relaxation_and_ground_state": ["The learned potential PET-MAD, first guess at the structure, which DFT may not use (68 atoms): 37 s on 4 vCPUs (AMD EPYC).", "r²SCAN+rVV10 single point, 8 runs: from 12 s (68 atoms, 18 k-points, light settings) to 72 s (68 atoms, 96 k-points) on 16 vCPUs (AMD EPYC), summing to 4.7 min.", "r²SCAN+rVV10 relaxation, 5 runs (68 atoms): from 27 s (30 k-points, 2 steps) to 65 s (18 k-points, 12 steps) on 16 vCPUs (AMD EPYC), summing to 3.6 min.", "r²SCAN+rVV10 single point with band energies, 2 runs (68 atoms, 40 k-points): 35 s (bands at 10 k-points) and 84 s (bands at 86 k-points) on 16 vCPUs (AMD EPYC).", "r²SCAN+rVV10+SOC single point with band energies (68 atoms, 18 k-points, bands at 13 k-points): 65 s on 16 vCPUs (AMD EPYC).", "Together these used 3.1 vCPU-hours."]}}